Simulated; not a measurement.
{"series": "XPS lines: A vacancy of O (4-fold in the interior), in a stack of monoclinic HfO₂(010) between TiN(001) electrodes with 7.5 more O per nm², by its depth", "what_changes": "its depth. The atom with the hole differs too, as each member says", "about": "These values are gathered from the members' own records, and the series may have further members that aren't given here. A pair of members is compared in the methods that have both. The methods disagree on it if two put it in opposite orders, each by more than any stated margin, and it's otherwise too close to tell if one is within that margin. Signs are counted likewise. A percentage is null where the mean size is within the margin. Agreement between methods doesn't show that they're right.", "quantities": [{"quantity": "the change that the defect makes in an atom's Hf 4f binding energy, in eV", "methods_and_checks": ["XPS binding energies by ΔSCF in VASP 6.6.1, with plane waves to 420 eV and PAW potentials, in the meta-GGA r²SCAN, the meta-GGA LAK and the GGA PBEsol, each self-consistent. A binding energy is the total energy with one core electron taken from one atom, less the ground state's, with the atoms held. The valence electrons relax about the hole. The hole is spherical and has no spin, and the other core electrons are frozen, so there are no multiplets, spin–orbit splittings, satellites or widths. The structures were relaxed beforehand in our DFT code's r²SCAN. The runs have the one k-point (¼, ¼, 0), 0.2 eV of Gaussian smearing and no spin. The electron goes to the Fermi level, so the cell stays neutral. The hole's periodic images are removed by this study's own model of a Gaussian charge between grounded plates, with the oxide's calculated optical permittivity. The metal's electrons screen the hole, partly on its own atom, whose gain is counted in the bands within about 1 eV of the Fermi level. Holes are made only in the metal and within about 5.5 Å of it, since in so small a cell a further one and its images can pull the oxide's conduction band down to the Fermi level. The defect has the lowest form that a search found near its site, from starts that were built by rule or proposed by learned potentials. It's named as it was built, and its bonds show what it became. Only a few of the added and near atoms have a hole. Most near ones were picked for a bond to an added atom or for the largest change of their potential in our DFT code, so they aren't typical. The Fermi level sets its charge. Its own images are removed by that model too, with the static permittivity and a charge that is fitted to the far atoms' levels. Each binding energy is calculated as a difference from the same line in a gas. A shift uses no measured value. Against measurements, this study's HSE06 values (r²SCAN's at metals) were off on average by 0.32 eV (28.4%) in 55 shifts of atoms at interfaces or defects (with the right sign in 50 of the 51 of 0.3 eV or more), 0.33 eV (12.1%) in 16 shifts between layers (with the right sign in 16 of the 16 of 0.3 eV or more) and 0.42 eV (42% of a typical shift of 1 eV) in 38 lines counted from another element's or from a metal's Fermi level. Our marks are 25% with nine right signs in ten for each of the first two groups, and 0.5 eV for the third. By those, the first misses. Without GeO₂'s values, whose miss led us to change Ge's PAW file, the first group was 0.29 eV (26.6%) off, and the first misses. 49 more measured values have no calculated one. A measured peak's assignment to a bonding is itself often inferred, and some were measured on another shell, as Ga's and Ge's 3d. As a test of the frozen core, HSE06's shifts between gas molecules were set against all-electron ΔSCF in PySCF: Hf 4f was, on average over 3 shifts, 0.29 eV (21%) too large. Each value is one atom's, in one small model, and atoms of one bonding differ by a few tenths of an eV in a glass. The core is frozen but for the hole."], "members": [{"member": "a vacancy of O (built at O289), 1.6 Å into the monoclinic HfO₂(010) from the electrode's outer plane at interface 1: Hf132, 2.1 Å from the defect's centre, with bonds to five O", "note": "In r²SCAN, LAK and PBEsol the hole on Hf132 with the defect takes much of an electron from the metal, so its line is a well-screened state's, up to about 1 eV under the poorly screened one.", "r²SCAN": 0.27, "LAK": 0.21, "PBEsol": 0.3}, {"member": "a vacancy of O (built at O285), 2.1 Å into the monoclinic HfO₂(010) from the electrode's outer plane at interface 2: Hf273, 2.1 Å from the defect's centre, with bonds to seven O", "note": "With the defect, 5 bonds beyond the defect's own atoms have formed or broken, so the changes include a rearrangement of the stack.", "r²SCAN": 0.13, "LAK": 0.12, "PBEsol": 0.12}], "agreement": {"margin": 0.1, "all methods": {"on_each_member's_sign": {"agree": 2, "disagree": 0}, "on_each_pair's_order": {"agree": 0, "disagree": 0, "too_close_to_tell": 1}}, "LAK against r²SCAN": {"on_each_member's_sign": {"agree": 2, "disagree": 0}, "on_each_pair's_order": {"agree": 0, "disagree": 0, "too_close_to_tell": 1}, "mean_difference": -0.035, "mean_absolute_difference_as_percent_of_the_mean_size": 17.5, "mean_absolute_difference_in_changes_between_members_as_percent_of_their_mean_size": 35.7}, "PBEsol against r²SCAN": {"on_each_member's_sign": {"agree": 2, "disagree": 0}, "on_each_pair's_order": {"agree": 1, "disagree": 0}, "mean_difference": 0.01, "mean_absolute_difference_as_percent_of_the_mean_size": 10.0, "mean_absolute_difference_in_changes_between_members_as_percent_of_their_mean_size": 28.6}}}, {"quantity": "the change that the defect makes in an atom's O 1s binding energy, in eV", "methods_and_checks": ["XPS binding energies by ΔSCF in VASP 6.6.1, with plane waves to 420 eV and PAW potentials, in the meta-GGA r²SCAN, the meta-GGA LAK and the GGA PBEsol, each self-consistent. A binding energy is the total energy with one core electron taken from one atom, less the ground state's, with the atoms held. The valence electrons relax about the hole. The hole is spherical and has no spin, and the other core electrons are frozen, so there are no multiplets, spin–orbit splittings, satellites or widths. The structures were relaxed beforehand in our DFT code's r²SCAN. The runs have the one k-point (¼, ¼, 0), 0.2 eV of Gaussian smearing and no spin. The electron goes to the Fermi level, so the cell stays neutral. The hole's periodic images are removed by this study's own model of a Gaussian charge between grounded plates, with the oxide's calculated optical permittivity. The metal's electrons screen the hole, partly on its own atom, whose gain is counted in the bands within about 1 eV of the Fermi level. Holes are made only in the metal and within about 5.5 Å of it, since in so small a cell a further one and its images can pull the oxide's conduction band down to the Fermi level. The defect has the lowest form that a search found near its site, from starts that were built by rule or proposed by learned potentials. It's named as it was built, and its bonds show what it became. Only a few of the added and near atoms have a hole. Most near ones were picked for a bond to an added atom or for the largest change of their potential in our DFT code, so they aren't typical. The Fermi level sets its charge. Its own images are removed by that model too, with the static permittivity and a charge that is fitted to the far atoms' levels. Each binding energy is calculated as a difference from the same line in a gas, and put on an absolute scale by the measured O 1s at 539.9 eV in H₂O (as given in Huang, J. Chem. Theory Comput., 20, 7990, 2024). A shift uses no measured value. Against measurements, this study's HSE06 values (r²SCAN's at metals) were off on average by 0.32 eV (28.4%) in 55 shifts of atoms at interfaces or defects (with the right sign in 50 of the 51 of 0.3 eV or more), 0.33 eV (12.1%) in 16 shifts between layers (with the right sign in 16 of the 16 of 0.3 eV or more) and 0.42 eV (42% of a typical shift of 1 eV) in 38 lines counted from another element's or from a metal's Fermi level. Our marks are 25% with nine right signs in ten for each of the first two groups, and 0.5 eV for the third. By those, the first misses. Without GeO₂'s values, whose miss led us to change Ge's PAW file, the first group was 0.29 eV (26.6%) off, and the first misses. 49 more measured values have no calculated one. A measured peak's assignment to a bonding is itself often inferred, and some were measured on another shell, as Ga's and Ge's 3d. Of the shifts in the first two groups, O's 12 were 0.50 eV (32.1%) off. As a test of the frozen core, HSE06's shifts between gas molecules were set against all-electron ΔSCF in PySCF: O 1s was, on average over 15 shifts, 0.02 eV (1%) off. Each value is one atom's, in one small model, and atoms of one bonding differ by a few tenths of an eV in a glass. The core is frozen but for the hole."], "members": [{"member": "a vacancy of O (built at O289), 1.6 Å into the monoclinic HfO₂(010) from the electrode's outer plane at interface 1: O140, 2.2 Å from the defect's centre, with bonds to three Hf", "r²SCAN": 0.49, "LAK": 0.51, "PBEsol": 0.43}, {"member": "a vacancy of O (built at O285), 2.1 Å into the monoclinic HfO₂(010) from the electrode's outer plane at interface 2: O284, 4.6 Å from the defect's centre, with bonds to two Hf and two Ti", "note": "With the defect, 5 bonds beyond the defect's own atoms have formed or broken, so the changes include a rearrangement of the stack.", "r²SCAN": 0.21, "LAK": 0.21, "PBEsol": 0.2}, {"member": "a vacancy of O (built at O285), 2.1 Å into the monoclinic HfO₂(010) from the electrode's outer plane at interface 2: O304, 1.6 Å from the defect's centre, with bonds to two Hf and one Ti", "note": "With the defect, 5 bonds beyond the defect's own atoms have formed or broken, so the changes include a rearrangement of the stack.", "r²SCAN": 0.36, "LAK": 0.43, "PBEsol": 0.26}], "agreement": {"margin": 0.1, "all methods": {"on_each_member's_sign": {"agree": 3, "disagree": 0}, "on_each_pair's_order": {"agree": 1, "disagree": 0, "too_close_to_tell": 2}}, "LAK against r²SCAN": {"on_each_member's_sign": {"agree": 3, "disagree": 0}, "on_each_pair's_order": {"agree": 2, "disagree": 0, "too_close_to_tell": 1}, "mean_difference": 0.03, "mean_absolute_difference_as_percent_of_the_mean_size": 8.5, "mean_absolute_difference_in_changes_between_members_as_percent_of_their_mean_size": 25.0}, "PBEsol against r²SCAN": {"on_each_member's_sign": {"agree": 3, "disagree": 0}, "on_each_pair's_order": {"agree": 2, "disagree": 0, "too_close_to_tell": 1}, "mean_difference": -0.0567, "mean_absolute_difference_as_percent_of_the_mean_size": 16.0, "mean_absolute_difference_in_changes_between_members_as_percent_of_their_mean_size": 32.1}}}, {"quantity": "the change that the defect makes in an atom's Ti 2p binding energy, in eV", "methods_and_checks": ["XPS binding energies by ΔSCF in VASP 6.6.1, with plane waves to 420 eV and PAW potentials, in the meta-GGA r²SCAN, the meta-GGA LAK and the GGA PBEsol, each self-consistent. A binding energy is the total energy with one core electron taken from one atom, less the ground state's, with the atoms held. The valence electrons relax about the hole. The hole is spherical and has no spin, and the other core electrons are frozen, so there are no multiplets, spin–orbit splittings, satellites or widths. The structures were relaxed beforehand in our DFT code's r²SCAN. The runs have the one k-point (¼, ¼, 0), 0.2 eV of Gaussian smearing and no spin. The electron goes to the Fermi level, so the cell stays neutral. The hole's periodic images are removed by this study's own model of a Gaussian charge between grounded plates, with the oxide's calculated optical permittivity. The metal's electrons screen the hole, partly on its own atom, whose gain is counted in the bands within about 1 eV of the Fermi level. Holes are made only in the metal and within about 5.5 Å of it, since in so small a cell a further one and its images can pull the oxide's conduction band down to the Fermi level. The defect has the lowest form that a search found near its site, from starts that were built by rule or proposed by learned potentials. It's named as it was built, and its bonds show what it became. Only a few of the added and near atoms have a hole. Most near ones were picked for a bond to an added atom or for the largest change of their potential in our DFT code, so they aren't typical. The Fermi level sets its charge. Its own images are removed by that model too, with the static permittivity and a charge that is fitted to the far atoms' levels. Each binding energy is calculated as a difference from the same line in a gas, and put on an absolute scale by the measured Ti 2p₃/₂ at 465.4 eV in TiCl₄ (as given in Kahk, Faraday Discuss., 236, 364, 2022). A shift uses no measured value. Against measurements, this study's HSE06 values (r²SCAN's at metals) were off on average by 0.32 eV (28.4%) in 55 shifts of atoms at interfaces or defects (with the right sign in 50 of the 51 of 0.3 eV or more), 0.33 eV (12.1%) in 16 shifts between layers (with the right sign in 16 of the 16 of 0.3 eV or more) and 0.42 eV (42% of a typical shift of 1 eV) in 38 lines counted from another element's or from a metal's Fermi level. Our marks are 25% with nine right signs in ten for each of the first two groups, and 0.5 eV for the third. By those, the first misses. Without GeO₂'s values, whose miss led us to change Ge's PAW file, the first group was 0.29 eV (26.6%) off, and the first misses. 49 more measured values have no calculated one. A measured peak's assignment to a bonding is itself often inferred, and some were measured on another shell, as Ga's and Ge's 3d. As a test of the frozen core, HSE06's shifts between gas molecules were set against all-electron ΔSCF in PySCF: Ti 2p was, in one shift, 0.29 eV (7%) too large. Each value is one atom's, in one small model, and atoms of one bonding differ by a few tenths of an eV in a glass. The core is frozen but for the hole."], "members": [{"member": "a vacancy of O (built at O289), 1.6 Å into the monoclinic HfO₂(010) from the electrode's outer plane at interface 1: Ti115, 2.1 Å from the defect's centre, with bonds to five N", "r²SCAN": -0.46, "LAK": -0.48, "PBEsol": -0.4}, {"member": "a vacancy of O (built at O285), 2.1 Å into the monoclinic HfO₂(010) from the electrode's outer plane at interface 2: Ti17, 2.4 Å from the defect's centre, with bonds to five N and one O", "note": "With the defect, 5 bonds beyond the defect's own atoms have formed or broken, so the changes include a rearrangement of the stack.", "r²SCAN": -0.08, "LAK": -0.06, "PBEsol": -0.11}], "agreement": {"margin": 0.1, "all methods": {"on_each_member's_sign": {"agree": 1, "disagree": 0, "too_close_to_tell": 1}, "on_each_pair's_order": {"agree": 1, "disagree": 0}}, "LAK against r²SCAN": {"on_each_member's_sign": {"agree": 1, "disagree": 0, "too_close_to_tell": 1}, "on_each_pair's_order": {"agree": 1, "disagree": 0}, "mean_difference": 0.0, "mean_absolute_difference_as_percent_of_the_mean_size": 7.4, "mean_absolute_difference_in_changes_between_members_as_percent_of_their_mean_size": 10.5}, "PBEsol against r²SCAN": {"on_each_member's_sign": {"agree": 1, "disagree": 0, "too_close_to_tell": 1}, "on_each_pair's_order": {"agree": 1, "disagree": 0}, "mean_difference": 0.015, "mean_absolute_difference_as_percent_of_the_mean_size": 16.7, "mean_absolute_difference_in_changes_between_members_as_percent_of_their_mean_size": 23.7}}}]}